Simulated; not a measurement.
{"film": "amorphous Ga–Zn oxide (Ga:Zn = 1:1)", "defect": "an oxygen vacancy", "method": "Plane-wave PAW DFT in VASP 6.6.1, with the potentials In_d, Ga_d_GW, Zn, O and H, at 450 eV, in a periodic amorphous cell of about 72 metal atoms, made self-consistent at the one k-point (¼, ¼, ¼). Each run begins with a rough one in PBEsol, which in a charged cell gives a BRMIX warning, as it starts from neutral atoms. Every run is a single point at a structure that r²SCAN relaxed in our DFT code, in a cell that a learned potential had quenched. A defect's structure is a minimum from a search about one site. It needn't be the lowest there, nor its charge the stable one. The cell has one defect for about 100 O, and a uniform background cancels any charge. Its O are matched to the perfect film's by the least movement, which also names any vacant site, and a distance from the defect is from the nearest of that site and its H. r²SCAN and LAK are meta-GGAs, and HSE06 is a screened hybrid. A hyperfine coupling, as ESR or ENDOR sees it, is between the cell's one unpaired electron and a nucleus, with the atoms at rest, scalar relativity and no spin–orbit coupling. It has an isotropic (Fermi contact) part and a dipolar one, and its principal values include both. The core's polarisation is included for O, and left out for the metals. The nuclear g-factors are 5.586 for ¹H, −0.758 for ¹⁷O, 1.231 for ¹¹⁵In, 1.344 for ⁶⁹Ga and 0.350 for ⁶⁷Zn, from PySCF's table. An atom's spin is that within its own sphere, so the atoms' spins add up to less than one, and H's small sphere holds only about 37% of a neutral H atom's. The spread is the share of the atoms over which the spin lies, by the participation ratio of their spins' sizes. The pattern's standard deviation is that in field of all the ESR lines together, resolved splittings included, from the couplings of all the cell's In, Ga and H, taken as those isotopes, over all directions, at a g of 2 and in a much greater field. It isn't one line's width, and where one nucleus gives most of it, ESR may see separate lines. In, Ga and Zn count as bonded to O within 2.65, 2.35 and 2.5 Å, and to H within 2.45, 2.2 and 2.25, and H to O within 1.3.", "film's_making": "The film is modelled by 8 cubic, periodic and stoichiometric cells of 162 atoms, with no surface and no hydrogen of their own. A learned potential cooled each from a melt, at 10 K/ps from 1,900 to 700 K, at no pressure. r²SCAN relaxed the cells to zero pressure, though a cube keeps a shear stress of about 1 GPa, and aged them: it put a vacancy (neutral, and +2) or a proton at each O, or a hydride beside each metal atom, relaxed, undid that and relaxed again, and kept any form that was over 0.04 eV lower with no O–O or metal–metal bond. A wider search can still find lower ones. A sputtered or ALD film isn't made so, and its structure may differ.", "known_errors": "Such a form is almost never the stable one, and many sites have none. Of about 2,100, 99% lay over the mean of the two neighbouring charges in HSE06, and a neutral H atom by 1.7 to 3.2 eV. In eight small radicals in r²SCAN, each element's largest principal values were on average within 3% of those of PySCF with all electrons. In another, whose spin lies in a p orbital of O, r²SCAN's isotropic part there was 50% too large, and HSE06's 4%. At a Zn with spin in its d shell, the core's term that is left out can exceed the isotropic coupling. In six defects' cells in r²SCAN, four k-points moved the largest isotropic coupling by at most 3%, though in three the gap closed, so a larger cell, which wasn't tried, might not hold the electron so. LAK's and HSE06's values are at r²SCAN's structure, and would differ at their own. No second code has repeated a film.", "lab_check": "Against the largest principal values at ten nuclei, of interstitial Zn in ZnSe, H in CaF₂, muonium in MgO and the radicals ZnH, GaO and InO, HSE06's median miss was 5%, with eight within 30%, which passes our bars of 15% and three quarters. r²SCAN's was 5%, and LAK's 6%. But the only Ga and In among them, in GaO and InO, were 46 and 68% too small in HSE06, 30 and 44% in r²SCAN, and 10 and 12% in LAK. We found no measured coupling of a vacancy, or in a film.", "series": "Hyperfine couplings: oxygen vacancies in amorphous Ga–Zn oxide (Ga:Zn = 1:1)", "cell": {"name": "cell 2, site 115", "atoms_with_no_defect": "Ga36 Zn36 O90", "side_Å": 12.53, "film's_density_g/cm³": 5.17}, "charge": "+1", "metals_about_the_vacant_site_in_the_perfect_film": "Ga2Zn", "atoms_within_4_Å_of_the_defect_or_described_below,_by_their_numbers_in_this_cell,_xyz_in_Å": "the vacant site: 0.00 0.00 0.00; O 152: 1.54 0.73 -0.73; Zn 49: -1.21 -1.08 1.02; Ga 32: 0.33 0.22 -2.04; Ga 17: 1.83 0.87 1.01; O 103: -1.39 -0.26 -2.20; O 90: 0.83 2.23 1.85; O 121: 2.25 -0.71 1.91; O 87: 1.28 -1.24 -2.64; Ga 30: 1.44 -2.48 1.39; O 149: -0.41 -2.82 1.46; O 156: -2.63 -1.85 -0.09; Zn 41: -0.68 1.44 2.83; O 119: -2.00 -0.29 2.66; O 145: 1.86 -2.92 -0.31; O 97: 0.64 1.77 -2.93; Zn 43: -2.08 -2.02 -2.09; Zn 52: 2.14 2.38 -1.72; Zn 40: -2.59 1.24 -2.36; Ga 26: 2.63 -2.02 -1.71; Zn 44: -1.24 -4.23 2.59", "about_this_form": ["In r²SCAN this form's highest filled level lies over the conduction edge or within 0.6 eV of it, so in a larger cell the band may take its electrons."], "electrons": "one more than O²⁻, OH⁻, H⁻ and H₂ need", "spin's_spread": {"r²SCAN": 0.062, "LAK": 0.056, "HSE06": 0.048}, "atom_with_the_most_spin_in_its_sphere": {"r²SCAN": "Zn 49", "LAK": "Zn 49", "HSE06": "Zn 49"}, "nuclei,_which_are_any_H_and_the_atoms_with_the_most_spin_or_contact_density": [{"nucleus": "⁶⁷Zn of atom 49", "neighbours": "O at 1.96, 1.96 and 1.99 Å; nearest metal Zn at 2.95 Å", "from_the_defect_Å": 1.91, "in_the_perfect_film": "O at 1.93, 1.94, 1.97 and 1.98 Å; nearest metal Zn at 2.92 Å", "moved_from_there_Å": 0.09, "spin_in_s,_p_and_d": {"r²SCAN": "0.094 0.056 -0.006", "LAK": "0.100 0.060 -0.008", "HSE06": "0.098 0.055 -0.003"}, "isotropic_coupling_MHz": {"r²SCAN": 437, "LAK": 447, "HSE06": 440}, "principal_values_MHz": {"r²SCAN": [428, 428, 455], "LAK": [437, 437, 467], "HSE06": [430, 431, 459]}}, {"nucleus": "¹⁷O of atom 119", "neighbours_(and_how_many_O_each_metal_has)": "Ga at 1.89 Å (4 O), Ga at 1.91 Å (4 O), Zn at 1.99 Å (3 O), Zn at 2.18 Å (4 O)", "from_the_defect_Å": 3.34, "in_the_perfect_film": "Ga at 1.91 Å (4 O), Ga at 1.92 Å (4 O), Zn at 1.98 Å (4 O), Zn at 2.25 Å (4 O)", "moved_from_there_Å": 0.11, "spin_in_s,_p_and_d": {"r²SCAN": "0.010 0.030 0.000", "LAK": "0.009 0.035 0.000", "HSE06": "0.010 0.029 0.000"}, "isotropic_coupling_MHz": {"r²SCAN": -91, "LAK": -90, "HSE06": -97}, "principal_values_MHz": {"r²SCAN": [-85, -85, -103], "LAK": [-84, -84, -103], "HSE06": [-90, -90, -109]}}, {"nucleus": "¹⁷O of atom 149", "neighbours_(and_how_many_O_each_metal_has)": "Ga at 1.89 Å (4 O), Zn at 1.96 Å (3 O), Zn at 1.99 Å (4 O), Zn at 2.31 Å (4 O)", "from_the_defect_Å": 3.2, "in_the_perfect_film": "Ga at 1.87 Å (4 O), Zn at 1.97 Å (4 O), Zn at 1.98 Å (4 O), Zn at 2.33 Å (4 O)", "moved_from_there_Å": 0.02, "spin_in_s,_p_and_d": {"r²SCAN": "0.007 0.027 0.000", "LAK": "0.007 0.031 0.000", "HSE06": "0.008 0.026 0.000"}, "isotropic_coupling_MHz": {"r²SCAN": -66.7, "LAK": -64.6, "HSE06": -71.6}, "principal_values_MHz": {"r²SCAN": [-61.0, -61.1, -78.2], "LAK": [-58.7, -58.9, -76.1], "HSE06": [-65.6, -65.9, -83.3]}}, {"nucleus": "⁶⁷Zn of atom 41", "neighbours": "O at 1.93, 1.97, 1.97 and 2.18 Å; nearest metal Ga at 2.92 Å", "from_the_defect_Å": 3.25, "in_the_perfect_film": "O at 1.92, 1.96, 1.96 and 2.25 Å; nearest metal Zn at 2.96 Å", "moved_from_there_Å": 0.14, "spin_in_s,_p_and_d": {"r²SCAN": "0.007 0.004 0.003", "LAK": "0.005 0.003 0.004", "HSE06": "0.008 0.005 0.003"}, "isotropic_coupling_MHz": {"r²SCAN": 31.0, "LAK": 25.3, "HSE06": 34.2}, "principal_values_MHz": {"r²SCAN": [29.3, 30.5, 33.1], "LAK": [23.6, 24.8, 27.6], "HSE06": [32.4, 33.5, 36.6]}}, {"nucleus": "⁶⁷Zn of atom 44", "neighbours": "O at 1.88, 1.99, 2.04 and 2.13 Å; nearest metal Zn at 2.75 Å", "from_the_defect_Å": 5.11, "in_the_perfect_film": "O at 1.87, 1.98, 2.03 and 2.11 Å; nearest metal Zn at 2.79 Å", "moved_from_there_Å": 0.04, "spin_in_s,_p_and_d": {"r²SCAN": "0.005 0.002 0.002", "LAK": "0.005 0.002 0.002", "HSE06": "0.005 0.003 0.001"}, "isotropic_coupling_MHz": {"r²SCAN": 25.3, "LAK": 22.1, "HSE06": 23.3}, "principal_values_MHz": {"r²SCAN": [24.4, 25.2, 26.4], "LAK": [21.1, 21.8, 23.2], "HSE06": [22.5, 23.0, 24.4]}}, {"nucleus": "⁶⁹Ga of atom 17", "neighbours": "O at 1.77, 1.87, 1.89 and 1.93 Å; nearest metal Ga at 2.79 Å", "from_the_defect_Å": 2.26, "in_the_perfect_film": "O at 1.77, 1.85, 1.86 and 1.90 Å; nearest metal Ga at 3.07 Å", "moved_from_there_Å": 0.42, "spin_in_s,_p_and_d": {"r²SCAN": "0.005 0.001 0.003", "LAK": "0.003 -0.001 0.003", "HSE06": "0.005 0.002 0.004"}, "isotropic_coupling_MHz": {"r²SCAN": 93, "LAK": 66, "HSE06": 91}, "principal_values_MHz": {"r²SCAN": [89, 89, 100], "LAK": [62, 62, 73], "HSE06": [86, 87, 100]}}], "ESR_pattern's_standard_deviation_mT": {"whole": {"r²SCAN": 7.3, "LAK": 5.7, "HSE06": 6.7}, "without_the_nucleus_that_adds_most": {"r²SCAN": 6.3, "LAK": 5.1, "HSE06": 5.6}}, "run_times": ["r²SCAN single point with spin, and hyperfine couplings, in VASP (161 atoms): 1,572 s on 16 vCPUs (Intel Xeon).", "LAK single point with spin, and hyperfine couplings, in VASP (161 atoms): 2,011 s on 16 vCPUs (Intel Xeon).", "HSE06 single point with spin, and hyperfine couplings, in VASP (161 atoms): 4,519 s on 32 vCPUs (AMD EPYC)."]}